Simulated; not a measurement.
{"formula": "Ca3YAl8", "space_group": "R3m", "property": "electric field gradients and quadrupole couplings", "method": {"name": "r²SCAN", "program": "dft", "known_error": "In our tests on 74 crystals, 83 quadrupole couplings of various elements lay typically 10% from the measured ones, and within 25% four times in five, though small ones can be far off."}, "notes": ["The gradients are for atoms at rest. Vzz is the tensor's principal value of largest size. A coupling is the size of eQVzz/h, for the isotope's tabulated quadrupole moment Q (Stone, IAEA, INDC(NDS)-0833, 2021). A site's number counts its element's sites in the structure's order."], "caution": "Some of these results are doubtful; see the notes after them.", "values": {"sites": {"Ca1": {"Vzz_1e21_V_per_m2": 0.49, "asymmetry": 0.0, "isotope": "43Ca", "quadrupole_coupling_size_MHz": 0.482, "highest_NQR_line_MHz": 0.103}, "Ca2": {"Vzz_1e21_V_per_m2": -0.01}, "Ca3": {"Vzz_1e21_V_per_m2": -0.38, "asymmetry": 0.0, "isotope": "43Ca", "quadrupole_coupling_size_MHz": 0.37, "highest_NQR_line_MHz": 0.079}, "Y": {"Vzz_1e21_V_per_m2": 0.31, "asymmetry": 0.0}, "Al1": {"Vzz_1e21_V_per_m2": 0.91, "asymmetry": 0.0, "Vzz_axis": "along c", "isotope": "27Al", "quadrupole_coupling_size_MHz": 3.22, "highest_NQR_line_MHz": 0.966}, "Al2": {"Vzz_1e21_V_per_m2": 0.69, "asymmetry": 0.0, "Vzz_axis": "along c", "isotope": "27Al", "quadrupole_coupling_size_MHz": 2.43, "highest_NQR_line_MHz": 0.729}, "Al3": {"Vzz_1e21_V_per_m2": 0.84, "asymmetry": 0.37, "Vzz_axis": "at 35° to its shortest bond (to Al)", "isotope": "27Al", "quadrupole_coupling_size_MHz": 2.97, "highest_NQR_line_MHz": 0.87}, "Al4": {"Vzz_1e21_V_per_m2": 0.84, "asymmetry": 0.31, "Vzz_axis": "at 33° to its shortest bond (to Al)", "isotope": "27Al", "quadrupole_coupling_size_MHz": 2.99, "highest_NQR_line_MHz": 0.881}}}, "structure": {"cell": {"a": 5.619, "c": 27.489}, "sites": [["Ca", "3a", 0, 0, 0], ["Ca", "3a", 0, 0, 0.1245], ["Ca", "3a", 0, 0, 0.499], ["Y", "3a", 0, 0, 0.6245], ["Al", "3a", 0, 0, 0.312], ["Al", "3a", 0, 0, 0.8119], ["Al", "9b", 0.1662, 0.8338, 0.8964], ["Al", "9b", 0.1675, 0.8325, 0.3944]], "relaxed_in": "r²SCAN", "starting_structure": "a calculated one from the Alexandria database"}, "ground_state": {"method": "r²SCAN", "program": "dft", "energy_above_hull_meV_per_atom": 8, "magnetic_order": "none"}, "notes_on_the_results": {"notes": ["At Al4, a coarser mesh of k-points changes the gradient by 6%.", "By Löwdin's projections, Al1's p orbital along the axis of Vzz holds 0.66 electrons, and the two across it 0.83 each on average; Al3's p orbital along the axis of Vzz holds 0.66 electrons, and the two across it 0.83 each on average; Al4's p orbital along the axis of Vzz holds 0.66 electrons, and the two across it 0.83 each on average. These counts move charge from anions to cations, so they compare only between sites with like neighbours, and to about 0.03 electron. In our tests an imbalance of under 0.2 electron followed the gradient poorly.", "At Ca1, Ca2, Ca3 and Y, a coarser mesh of k-points may change the gradient by up to a quarter, or by 0.04 × 10²¹ V/m² where it is small.", "At Ca2 the asymmetry comes out as 0.00, and 43Ca's coupling and highest NQR line as 0.0097 and 0.0021 MHz. Only Vzz is given as a value, and it shows only that the gradient is near zero, since in a metal so small a one may be mostly the k-mesh's noise."]}, "run_times": {"this_property": ["r²SCAN single point with electric field gradients (12 atoms, 864 k-points): 11 s on 16 vCPUs (AMD EPYC).", "r²SCAN single point with electric field gradients (12 atoms, 392 k-points): 16 s on 4 vCPUs (AMD EPYC).", "r²SCAN single point (12 atoms, 392 k-points): 17 s on 4 vCPUs (AMD EPYC).", "Together these used 5.1 vCPU-minutes."]}}